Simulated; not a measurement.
{"formula": "Ni3Al", "space_group": "Pm-3m", "property": "relaxed structure and ground state", "method": {"name": "r²SCAN", "program": "dft", "in_general": "The crystal is relaxed with density functional theory in a plane-wave PAW code, using r²SCAN, a meta-GGA functional, with spin. DFT starts from a learned potential's guess (PET-MAD or PET-OMat) where that lies near the starting structure, and from the starting structure too where the guess goes far. A few collinear magnetic orders are tried wherever a moment survives, and the relaxation keeps the starting symmetry unless such an order lowers it. All this is at 0 K, for perfectly ordered crystals, without zero-point energy, spin–orbit coupling, a Hubbard U or long-range dispersion forces.", "caveats": ["In our tests r²SCAN made most magnetic metals' net moments too large, a few by over half. A weak moment can be several times too large, and even a large one may not be real."]}, "notes": ["In our tests r²SCAN made most magnetic metals' net moments too large, a few by over half. A weak moment can be several times too large, and even a large one may not be real."], "values": {"volume_Å3_per_atom": 10.96, "density_g_per_cm3": 7.69, "formation_energy_eV_per_atom": -0.424, "cohesive_energy_eV_per_atom": 4.81, "band_gap_eV": 0.0, "magnetic_order": "ferromagnetic", "net_spin_moment_μB_per_formula_unit": 0.9, "largest_atomic_spin_moment_μB": 0.36}, "structure": {"cell": {"a": 3.526}, "sites": [["Ni", "3c", 0, 0.5, 0.5], ["Al", "1a", 0, 0, 0]], "relaxed_in": "r²SCAN", "starting_structure": "a calculated one from the Materials Project", "before_relaxation": {"space_group": "Pm-3m", "cell": {"a": 3.523}, "sites": [["Ni", "3c", 0, 0.5, 0.5], ["Al", "1a", 0, 0, 0]]}}, "notes_on_the_results": {"notes": ["Relaxed Ni₃Al: space group Pm-3m, 4 atoms in the primitive cell, 10.96 Å³ per atom, 7.69 g/cm³", "Neighbours: Ni has 8 Ni at 2.49 Å and 4 Al at 2.49 Å [cuboctahedron]. Al has 12 Ni at 2.49 Å [cuboctahedron]. The shortest Al–Al distance is 3.53 Å.", "Formation energy: −0.424 eV per atom, from ferromagnetic fcc Ni (space group Fm-3m) and fcc Al (space group Fm-3m).", "Cohesive energy: 4.81 eV per atom, from free atoms. The elements' own are Ni 4.65, Al 3.59. The calculated values leave out spin–orbit coupling, which lowers the cohesive energy of this crystal by 0.06 eV per atom, to 4.75. That estimate has only the changes in the elements' own cohesive energies.", "Magnetism: ferromagnetic, with a net moment of 0.90 μB per formula unit (μ₀M = 0.239 T). The moments within atomic spheres, whose radii are about 0.4 of each atom's shortest bond and so grow with it, are Ni 0.36, Al −0.03 μB.", "This is the lowest state found from eight collinear starts. On the structure relaxed from parallel spins, rougher runs with fewer k-points give the states these energies in meV per Ni, by the share of Ni–Ni pairs that are opposed: parallel, 0; 1/4 at 2.49 Å (0.2 μB on Ni), +23; no moments, +29. With each relaxed and with the full k-points, the best other state lies 27 meV per Ni higher. An order that turns over less often, as with two layers up and two down, or unevenly, as with one spin in four, lies closer to parallel spins, at +23 meV per Ni in the rougher runs, but isn't counted as the best other state.", "Band gap (r²SCAN): none, so it is a metal. The density of states at the Fermi level, averaged over about 0.1 eV, is 0.51 per eV per atom. Its spin polarisation is 60%, in favour of the minority spin."]}, "run_times": {"this_calculation": ["r²SCAN single point, 10 runs: from 4 s (4 atoms, 256 k-points, spin-polarised) to 2.6 min (8 atoms, 432 k-points, spin-polarised, light settings) on 4 vCPUs (Intel Xeon), summing to 5.6 min.", "r²SCAN single point (16 atoms, 256 k-points, spin-polarised, light settings): 8 s on 16 vCPUs (Intel Xeon).", "r²SCAN relaxation, 2 runs (4 atoms, 4 steps): 14 s (864 k-points, spin-polarised) and 21 s (4,394 k-points) on 4 vCPUs (Intel Xeon).", "r²SCAN relaxation (4 atoms, 4,394 k-points, spin-polarised, 3 steps): 27 s on 16 vCPUs (Intel Xeon).", "r²SCAN single point with band energies (4 atoms, 4,394 k-points, bands at 176 k-points, spin-polarised): 41 s on 4 vCPUs (Intel Xeon).", "Together these used 37 vCPU-minutes."]}}